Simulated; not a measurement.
{"formula": "Cs2Pd3S4", "space_group": "Fmmm", "property": "electronic permittivity and Born charges", "method": {"name": "HSE06 perturbation theory, with the ions held, on the structure from r²SCAN+rVV10", "program": "dft", "known_error": "In our tests of HSE06 on 19 crystals without moments, the electronic permittivity was typically 2% from the measured one, and at worst 35% too low."}, "notes": ["The indices and the reflectance, at normal incidence, hold well below the gap and above the vibrations, and the polarisability is by Clausius and Mossotti's relation. A single permittivity is a mean over directions, and the single index and the reflectance follow from the mean electronic permittivity. The principal indices are listed lowest first, and the birefringence is their spread.", "Tensors have x along a and y in the plane of a and b, and a Born tensor is that of the atom at its site's listed position, with a row for each direction of the field. An element's sites are numbered in the structure's order.", "The structure's stability wasn't tested in HSE06.", "The remaining notes are on the crystal's structure and ground state.", "The gap in r²SCAN+rVV10 is typically 20 to 30% too narrow, by our tests."], "caution": "Some of these results are doubtful; see the notes after them.", "values": {"electronic_permittivity": 5.6, "refractive_index": 2.37, "principal_refractive_indices": [2.035, 2.513, 2.522], "birefringence": 0.486, "reflectance_below_the_gap": 0.165, "electronic_polarisability_Å3_per_formula_unit": 33.7, "electronic_permittivity_tensor": [[6.31, 0, 0], [0, 6.36, 0], [0, 0, 4.14]], "born_charges_e": [{"site": "Cs", "mean": 1.5, "tensor": [[1.43, 0, 0], [0, 1.63, 0], [0, 0, 1.43]]}, {"site": "Pd1", "mean": 0.6, "tensor": [[-0.29, 0, 0], [0, 1.66, 0], [0, 0, 0.42]]}, {"site": "Pd2", "mean": 0.62, "tensor": [[1.24, 0.9, 0], [0.95, 0.21, 0], [0, 0, 0.41]]}, {"site": "S", "mean": -1.21, "tensor": [[-1.26, 0, 0], [0, -1.33, 0.12], [0, 0.05, -1.02]]}]}, "structure": {"cell": {"a": 6.281, "b": 10.658, "c": 13.931}, "sites": [["Cs", "8i", 0, 0, 0.3388], ["Pd", "4a", 0, 0, 0], ["Pd", "8e", 0.25, 0.25, 0], ["S", "16m", 0, 0.1681, 0.1096]], "relaxed_in": "r²SCAN+rVV10", "starting_structure": "a measured one from the Crystallography Open Database"}, "ground_state": {"method": "r²SCAN+rVV10", "program": "dft", "energy_above_hull_meV_per_atom": 0, "magnetic_order": "none"}, "notes_on_the_results": {"notes": ["Where the gap without exact exchange is narrow or closed, as it is here, HSE06's electronic permittivity can be far off.", "The remaining notes are on the crystal's structure and ground state.", "The crystal's relaxation began in space group C2/m with 9 atoms in the primitive cell, and ended within 0.03 Å of the higher symmetry of space group Fmmm."]}, "run_times": {"this_property": ["HSE06 single point (9 atoms, 3×3×3 k-mesh): 15 s on 16 vCPUs (AMD EPYC).", "HSE06 DFPT permittivity and Born charges with their ground state (9 atoms, 3×3×3 k-mesh, 4×4×4 k-mesh for the field's response in a reduced basis, 600-point k-mesh for the sum of the electric susceptibility, 2×2×2 k-mesh for the exact exchange in that response): 25 min on 16 vCPUs (AMD EPYC).", "Together these used 6.8 vCPU-hours."]}}